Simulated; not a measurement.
{"formula": "YCo2P2", "space_group": "I4/mmm", "property": "magnetic ground state among collinear orders", "method": {"name": "r²SCAN", "program": "dft", "known_error": "On metals of V to Ni other than oxides and halides in our tests, it told rightly whether a magnet has a net moment or is an antiferromagnet in 82 of 96, made strong magnets' net moments 14% too large on average, and gave moments to 13 of 22 that have no magnetic order. Its competing phases and elements may have used any of our builds. Put on one zero, their energies agreed within 0.13 meV per atom in nine of ten, but about one magnetic run in fifty ended in another state."}, "notes": ["The moments are spins alone, and a site's is that within a sphere whose radius is about 0.4 of its atom's shortest bond.", "Plain r²SCAN's moments in the antiferromagnetic metals that we tested were about right where the measured ones are large, but 1 to 2 μB too high where those are about 2 μB or less. Plain r²SCAN also gives moments, small or large, to many metals that have no magnetic order."], "caution": "Some of these results are doubtful; see the notes after them.", "structure": {"cell": {"a": 3.839, "c": 9.314}, "sites": [["Y", "2a", 0, 0, 0], ["Co", "4d", 0, 0.5, 0.25], ["P", "4e", 0, 0, 0.3709]], "relaxed_in": "r²SCAN", "starting_structure": "a calculated one from the Open Quantum Materials Database"}, "values": {"magnetic_order": "antiferromagnetic", "kind_of_order_is_decided_in_this_method": false, "net_moment_μB_per_formula_unit": 0.0, "site_moments_μB": {"Co": [0.85, -0.85]}, "list_of_orders": [{"order": "parallel spins", "energy_meV_per_magnetic_atom": 0}, {"order": "the ground state's order (spins opposed in none of the Co–Co pairs at 2.71 Å and all at 4.67 Å)", "energy_meV_per_magnetic_atom": 2.8}, {"order": "spins opposed in 1/4 of the Co–Co pairs at 2.71 Å and all at 4.67 Å", "energy_meV_per_magnetic_atom": 42}, {"order": "spins opposed in half of the Co–Co pairs at 2.71 Å and all at 4.67 Å (0.3 to 0.9 μB on Co)", "energy_meV_per_magnetic_atom": 77}, {"order": "spins opposed in all of the Co–Co pairs at 2.71 Å and all at 4.67 Å (0.2 μB on Co)", "energy_meV_per_magnetic_atom": 160}]}, "ground_state": {"method": "r²SCAN", "program": "dft", "energy_above_hull_meV_per_atom": 0}, "notes_on_the_results": {"notes": ["By their coarse meshes of k-points, the list's energies can be several meV off.", "The magnetic order is undecided, since the lowest states are too close to rank with confidence. One of them has a net moment of 1.6 μB per formula unit, and the values are for another. Spins are parallel out to 3.84 Å, and opposed in all of the Co–Co pairs at 4.66 Å and in all at 5.39 Å. The spins form alternating (001) layers, 4.7 Å apart.", "This is the lowest state found from ten collinear starts. The list's distances and energies, per Co, are from rougher runs with fewer k-points, on the structure relaxed from parallel spins. With the two compared states relaxed and with the full k-points, this state lies 1.1 meV per Co below parallel spins. The list leaves out further states, from +92 up."]}}